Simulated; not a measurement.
{"formula": "VRuP", "space_group": "Pnma", "property": "band gap", "method": {"name": "HSE06, without phonons or spin–orbit coupling", "program": "dft", "known_error": "In our tests HSE06 closed several narrow gaps, of up to 0.3 eV, and an optical one of 0.75 eV. A zero can also be false where the real crystal has a lower symmetry."}, "notes": ["The run keeps the crystal's symmetry, so it could miss a gap that needs orbitals or charges to order.", "The remaining notes are on the crystal's structure and ground state.", "r²SCAN can give a metal moments that are too large, or that the real one lacks, and can choose the wrong order.", "r²SCAN's large moments on V made several metals' volumes over 5% too large in our tests."], "structure": {"cell": {"a": 6.041, "b": 3.812, "c": 6.903}, "sites": [["V", "4c", 0.0249, 0.25, 0.1741], ["Ru", "4c", 0.1539, 0.25, 0.5588], ["P", "4c", 0.2698, 0.25, 0.8759]], "relaxed_in": "r²SCAN", "starting_structure": "a calculated one, made by putting other elements into a structure from the Materials Project or the Crystallography Open Database and relaxing it with the learned potential PET-OMat"}, "values": {"band_gap_eV": 0.0}, "ground_state": {"method": "r²SCAN", "program": "dft", "energy_above_hull_meV_per_atom": 0, "band_gap_eV": 0.0, "magnetic_order": "antiferromagnetic"}, "notes_on_the_results": {"notes": ["The valence and conduction bands overlap, by at least 0.15 eV."]}, "run_times": {"this_property": ["HSE06 single point with band energies (12 atoms, 108 k-points, bands at 9 k-points, spin-polarised): 77 s on 16 vCPUs (AMD EPYC).", "HSE06 single point (12 atoms, 108 k-points, spin-polarised): 59 s on 16 vCPUs (AMD EPYC).", "Together these used 36 vCPU-minutes."]}}